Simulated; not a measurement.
{"formula": "SrRh3As2", "space_group": "C2/m", "property": "relaxed structure and formation energy", "method": {"name": "r²SCAN", "program": "dft", "known_error": "On compounds other than oxides and halides in our tests, it missed measured formation enthalpies by 0.06 eV per atom and volumes by 1.6% on average. Its competing phases and elements may have used any of our builds. Put on one zero, their energies agreed within 0.13 meV per atom in nine of ten, but about one magnetic run in fifty ended in another state."}, "notes": ["A learned potential took the relaxation's first steps, and DFT finished it. No distortion of lower symmetry was looked for, except any that an order of spins or orbitals brings, so the crystal may be unstable against one.", "The hull is built from a list of measured and predicted phases of these elements, in the same method. Most of those were relaxed by a learned potential and then loosely by DFT, which in a few left the potential's cell as it was.", "In our tests the cohesive energies of 22 transition metals missed by 0.4 eV per atom on average, and a compound carries its elements' errors in proportion.", "The states at the Fermi level are averaged over about 0.1 eV.", "A label such as Sr1 counts that element's sites, in the structure's order.", "The formation energy is relative to fcc Sr (ferromagnetic in r²SCAN, unlike the real metal; the moments lower that metal by about 8 meV per Sr atom), fcc Rh and black As (not its usual form).", "Our list of phases has no other structure of this formula, so none was compared."], "structure": {"cell": {"a": 16.427, "b": 4.018, "c": 10.015, "beta": 107.32}, "sites": [["Sr", "2a", 0, 0, 0], ["Sr", "4i", 0.1582, 0, 0.7], ["Rh", "2d", 0, 0.5, 0.5], ["Rh", "4i", 0.043, 0, 0.3289], ["Rh", "4i", 0.2181, 0, 0.3975], ["Rh", "4i", 0.3197, 0, 0.0357], ["Rh", "4i", 0.3716, 0, 0.7876], ["As", "4i", 0.1955, 0, 0.1296], ["As", "4i", 0.3615, 0, 0.5459], ["As", "4i", 0.4638, 0, 0.2228]], "relaxed_in": "r²SCAN", "before_relaxation": {"source": "a calculated one from the Alexandria database", "space_group": "C2/m", "cell": {"a": 16.571, "b": 4.053, "c": 10.088, "beta": 107.52}, "sites": [["Sr", "2a", 0, 0, 0], ["Sr", "4i", 0.1585, 0, 0.6997], ["Rh", "2d", 0, 0.5, 0.5], ["Rh", "4i", 0.0426, 0, 0.329], ["Rh", "4i", 0.2178, 0, 0.3968], ["Rh", "4i", 0.3195, 0, 0.0355], ["Rh", "4i", 0.3723, 0, 0.7889], ["As", "4i", 0.1952, 0, 0.1291], ["As", "4i", 0.3617, 0, 0.5461], ["As", "4i", 0.4632, 0, 0.2225]]}}, "values": {"formation_energy_eV_per_atom": -0.777, "energy_above_hull_meV_per_atom": 3, "cohesive_energy_eV_per_atom": 4.75, "band_gap_eV": 0.0, "states_at_fermi_level_per_eV_per_atom": 0.43, "unenhanced_sommerfeld_coefficient_mJ_per_K2_per_mol_of_atoms": 1.0, "density_g_per_cm3": 8.62, "volume_Å3_per_atom": 17.53, "magnetic_order": "none", "dimensions_of_bonding": 3, "is_polar": false, "nearest_neighbours_Å": {"Rh–As": 2.38, "Sr–As": 3.08}, "neighbours": {"Sr1 and Sr2": "6 As at 3.08 to 3.21 Å and 6 Rh at 3.16 to 3.35 Å", "Rh1": "4 As (2 at 2.45 and 2 at 2.66 Å) and 4 Rh at 2.86 Å", "Rh2": "4 As (2 at 2.46 and 2 at 2.63 Å), 5 Rh (1 at 2.75, 2 at 2.86 and 2 at 2.89 Å) and 2 Sr at 3.16 and 3.23 Å", "Rh3": "4 As (1 at 2.38, 2 at 2.55 and 1 at 2.60 Å) and 5 Rh (1 at 2.75, 2 at 2.83 and 2 at 2.84 Å) [RhAs₄ tetrahedron, angles 104 to 117°]", "Rh4": "4 As (1 at 2.49, 1 at 2.55 and 2 at 2.57 Å) and 3 Rh (1 at 2.86 and 2 at 2.97 Å) [RhAs₄ tetrahedron, angles 103 to 114°]", "Rh5": "4 As (1 at 2.38, 2 at 2.55 and 1 at 2.74 Å) and 5 Rh (2 at 2.83, 1 at 2.86 and 2 at 2.89 Å)", "As1": "6 Rh at 2.49 to 2.60 Å and 3 Sr (1 at 3.08 and 2 at 3.21 Å)", "As2": "7 Rh at 2.38 to 2.63 Å and 2 Sr at 3.12 Å", "As3": "5 Rh at 2.46 to 2.74 Å and 4 Sr (2 at 3.09 and 2 at 3.19 Å)"}, "lowest_mixture_of_other_formulas": [{"formula": "Sr2Rh12As7", "space_group": "P-3", "share_of_atoms": 0.7, "formation_energy_eV_per_atom": -0.686, "structure_is_by_analogy": true}, {"formula": "SrRhAs", "space_group": "P2_13", "share_of_atoms": 0.3, "formation_energy_eV_per_atom": -0.998, "structure_is_from": "OQMD"}], "energy_above_that_mixture_meV_per_atom": 3}, "notes_on_the_results": {"notes": ["Through its 6 As, Sr1 shares edges with 4 Sr and 10 Rh, and corners with 8 Sr (Sr–As–Sr 138 to 149°) and 12 Rh. Through its 6 As, Sr2 shares faces with 2 Sr, edges with 1 Sr and 11 Rh, and corners with 4 Sr (Sr–As–Sr 138 to 149°) and 14 Rh. Through its 4 As, each Rh shares edges with 3 to 5 Sr and 3 to 7 Rh, and corners with 3 to 6 Sr and 6 to 13 Rh (Rh–As–Rh 103 to 149°).", "The relaxed crystal is itself among the listed phases, one from Alexandria.", "No lower state came from starting with parallel spins."]}, "run_times": {"relaxation_and_ground_state": ["The learned potential PET-MAD, first guess at the structure, which DFT may not use (18 atoms): 17 s on 4 vCPUs (Intel Xeon).", "r²SCAN single point (18 atoms, 36 k-points, spin-polarised): 26 s on 4 vCPUs (AMD EPYC).", "r²SCAN single point, 4 runs (18 atoms): from 11 s (120 k-points, spin-polarised, light settings) to 21 s (288 k-points) on 16 vCPUs, summing to 58 s.", "r²SCAN relaxation (18 atoms, 120 k-points, 5 steps): 16 s on 16 vCPUs (AMD EPYC).", "r²SCAN single point with band energies (18 atoms, 144 k-points, bands at 229 k-points): 35 s on 16 vCPUs (AMD EPYC).", "Together these used 32 vCPU-minutes."]}}